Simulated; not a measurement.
{"formula": "La3Ni2Ga4", "space_group": "C2/m", "property": "plasma frequency and Fermi velocity", "method": {"name": "r²SCAN", "program": "The DFT code and BoltzTraP2 26.3.1", "known_error": "In our tests on 28 metals, its plasma frequencies missed the measured ones by 13% in the median and were mostly too high, most of all in the magnets Fe and FeSn, at 1.7 and 2.6 times the measured."}, "notes": ["BoltzTraP2 interpolated the bands from 845 irreducible k-points. The sums over the Fermi surface are at 300 K, without spin–orbit coupling. The plasma frequency is Drude's, unscreened. All electrons are taken to have one mean free path λ, which isn't calculated. Correlations that make electrons heavier are left out."], "values": {"plasma_frequency_eV": 2.43, "rms_fermi_velocity_1e5_m_per_s": 3.42, "resistivity_times_mean_free_path_1e-16_ohm_m2": 30.9, "lowest_plasma_frequency_eV": 1.72, "highest_plasma_frequency_eV": 3.23, "resistivity_times_mean_free_path_along_best_axis_1e-16_ohm_m2": 19.1, "resistivity_times_mean_free_path_along_worst_axis_1e-16_ohm_m2": 52.7}, "structure": {"cell": {"a": 11.07, "b": 4.338, "c": 8.603, "beta": 109.8}, "sites": [["La", "2a", 0, 0, 0], ["La", "4i", 0.3207, 0, 0.3599], ["Ni", "4i", 0.3977, 0, 0.7313], ["Ga", "4i", 0.0246, 0, 0.3565], ["Ga", "4i", 0.2604, 0, 0.9159]], "relaxed_in": "r²SCAN", "starting_structure": "a calculated one from the Alexandria database"}, "ground_state": {"method": "r²SCAN", "program": "dft", "energy_above_hull_meV_per_atom": 65, "magnetic_order": "none"}, "notes_on_the_results": {"notes": ["The plasma frequency is 3.23 eV along b, 2.10 at 17° from a and 1.72 at 17° from the normal to the ab plane, with a root mean square of 2.43. On their own k-mesh, these sums have 0.42 states per eV and atom at the Fermi level.", "The resistivity times λ is 19.1 × 10⁻¹⁶ Ω m² along b, 38.8 at 12° from a and 52.7 at 12° from the normal to the ab plane, with a harmonic mean of 30.9."]}, "run_times": {"this_property": ["r²SCAN single point with band energies, 5 runs (9 atoms, 240 k-points): from 13 s (bands at 134 k-points) to 31 s (bands at 845 k-points) on 16 vCPUs (AMD EPYC), summing to 1.8 min.", "BoltzTraP2, band interpolation and Boltzmann transport, 3 runs (9 atoms, 6 bands): from 3 s (134 irreducible k-points) to 5 s (845 irreducible k-points) on 4 vCPUs (AMD EPYC), summing to 12 s.", "Together these used 29 vCPU-minutes."]}}